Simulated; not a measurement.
{"formula": "Y2SiO4(CO3)", "space_group": "P-1", "property": "large polarons", "method": {"name": "r²SCAN, by Fröhlich's model and Feynman's solution of it, from the band masses, the Born charges and the vibrations at Γ", "program": "dft", "known_error": "In our tests on six simple semiconductors and halides, the electrons' coupling lay within 20% of the value that follows from measurements in five (listed by Devreese, arXiv:cond-mat/0004497) and was half of it in CuCl (whose measured phonon we took from memory), and holes, edges of d or f bands and compounds of Pb, Bi or Po weren't tested."}, "notes": ["Masses are in electron masses, at the polar phonons' energy from each band edge, and α is the Fröhlich coupling. The model leaves out short-range forces, which can trap a carrier whatever its α.", "Here k is in the reciprocal vectors of the cell that is given.", "The remaining notes are on the crystal's structure and ground state.", "The gap in r²SCAN is typically 20 to 30% too narrow, by our tests."], "structure": {"cell": {"a": 6.464, "b": 6.579, "c": 6.654, "alpha": 95.62, "beta": 116.35, "gamma": 92.57}, "sites": [["Y", "2i", 0.2437, 0.3317, 0.3113], ["Y", "2i", 0.2489, 0.0858, 0.7983], ["Si", "2i", 0.2365, 0.842, 0.2587], ["C", "2i", 0.3054, 0.5891, 0.7666], ["O", "2i", 0.0204, 0.2483, 0.9377], ["O", "2i", 0.1567, 0.7159, 0.75], ["O", "2i", 0.1679, 0.0161, 0.4114], ["O", "2i", 0.2348, 0.4031, 0.6653], ["O", "2i", 0.3727, 0.6679, 0.4072], ["O", "2i", 0.3862, 0.9667, 0.1591], ["O", "2i", 0.4774, 0.3538, 0.122]], "relaxed_in": "r²SCAN", "starting_structure": "a measured one from the Crystallography Open Database"}, "values": {"electron_frohlich_coupling": null, "electron_polaron_binding_meV": null, "electron_polaron_mass_m_e": null, "hole_frohlich_coupling": 8.12, "hole_polaron_binding_meV": null, "hole_polaron_mass_m_e": null, "mean_longitudinal_polar_phonon_meV": 65}, "ground_state": {"method": "r²SCAN", "program": "dft", "energy_above_hull_meV_per_atom": 0, "magnetic_order": "none"}, "notes_on_the_results": {"notes": ["ε∞ is 3.31 and ε₀ is 10.9, and 1/ε∞ − 1/ε₀, as a mean over directions, is 0.210. The longitudinal polar modes that screen most lie between 37 and 184 meV. One mean stands for them only roughly.", "Electrons, at the zone-boundary point k = (0, 0.5, −0.5): the conductivity mass is 4.4, and α uses ⟨√m⟩² = 5.5. Summed over the polar modes, α is 7.52, and with a mean phonon of 64 meV the length √(ħ/2mω) is 3.3 Å. The polaron is bound by 573 meV, and its mass is 240. With the band's anisotropy, the coupling adds to the polaron's mass, to first order, as α = 10.37 would in a round band. By direction and band, the masses run from about 1.6 to 34 or more, so one mass stands for them only roughly. The polaron's binding and mass are unsure, since so strongly coupled a carrier may well trap itself and hop, which a large polaron's model doesn't describe. Many carriers would lie further from the edge than the band was followed, so the conductivity mass and the polaron's mass are rough. None of these numbers for the electrons counts as a value, since in r²SCAN another valley at a point near k = (0.3, 0.26, −0.04), or a flat stretch of the band, lies within 0.05 eV of their edge, and the model leaves that out.", "Holes, at Γ: the conductivity mass is 5.5, and α uses ⟨√m⟩² = 6.4. Summed over the polar modes, α is 8.12, and with a mean phonon of 64 meV the length √(ħ/2mω) is 3.1 Å. The polaron is bound by 634 meV, and its mass is 380. With the band's anisotropy, the coupling adds to the polaron's mass, to first order, as α = 11.65 would in a round band. By direction and band, the masses run from about 1.5 to 32 or more, so one mass stands for them only roughly. The polaron's binding and mass count as no value, since so strongly coupled a carrier may well trap itself and hop, which a large polaron's model doesn't describe. Many carriers would lie further from the edge than the band was followed, so the conductivity mass and the polaron's mass are rough.", "Each band within 0.12 eV of an edge is calculated out to 0.4 Å⁻¹ from it, and interpolated smoothly between the calculated directions. The conductivity mass is from the carriers' mean squared speed in those bands, by Boltzmann's weights. Their kT is set to two fifths of the phonons' energy, so that a parabolic band's current would be carried at that energy.", "For the coupling and the range of masses, a band is taken as a parabola in each direction, which understates α and the polaron's mass where it flattens further out. Where it doesn't reach the phonons' energy, the parabola is fitted where it comes nearest to that, and is rough. In the coupling, a split-off band counts by its Boltzmann factor at 300 K, or is left out if it's over 0.04 eV away and flat in some direction. A polaron's mass is the conductivity mass times the factor that Feynman's whole solution gives for the ellipsoid that best fits its band."]}, "run_times": {"this_property": ["r²SCAN DFPT Γ-point phonons, permittivity and Born charges with their ground state (22 atoms, 48 k-points, 48-point k-mesh for the density and further k-points of its own for the field's response): 43 s on 16 vCPUs (AMD EPYC).", "r²SCAN single point with band energies, 5 runs (22 atoms, 48 k-points): from 9 s (bands at 38 k-points) to 14 s (bands at 189 k-points) on 16 vCPUs (AMD EPYC), summing to 53 s.", "Together these used 26 vCPU-minutes."]}}